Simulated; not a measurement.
{"formula": "RbVBr3", "space_group": "P-3c1", "property": "band gap", "method": {"name": "HSE06, without phonons or spin–orbit coupling", "program": "dft", "known_error": "In our tests on 44 magnetic insulators of 3d metals, HSE06 missed the measured gap, mostly an edge of absorption, by 0.7 eV on average, and was usually too wide."}, "notes": ["HSE06's band edges were sought on its k-mesh, at points where the ground state's bands lie at or near their edges, and where its own levels pointed to a narrower gap. So a place that symmetry doesn't fix is usually taken from those bands, and is only rough.", "Excitations within a partly filled d shell can absorb light far below this gap.", "Coordinates of k are in the reciprocal axes of the conventional cell.", "The remaining notes are on the crystal's structure and ground state.", "r²SCAN+U+rVV10 can choose the wrong magnetic order, or give one to a crystal that really has none."], "structure": {"cell": {"a": 12.775, "c": 6.285}, "sites": [["Rb", "6f", 0.3324, 0, 0.25], ["V", "2b", 0, 0, 0], ["V", "4d", "1/3", "2/3", 0.0387], ["Br", "6f", 0.8343, 0, 0.25], ["Br", "12g", 0.1675, 0.5012, 0.7892]], "relaxed_in": "r²SCAN+U+rVV10 (U = 1 eV on V)", "starting_structure": "a calculated one from the Materials Project"}, "values": {"band_gap_eV": 4.11, "gap_type": "indirect", "valence_top_at": "A", "conduction_bottom_at": "near k = (0.33, 0.33, 0.27)", "least_direct_gap_eV": 4.18, "least_direct_gap_at": "L", "sizes_of_the_largest_moments_within_atomic_spheres_μB": {"V": 2.54}}, "measured": ["Measured on RbVBr3 (P63cm): ordered moment 1.53 μB (for V, neutron diffraction).", "Measured on RbVBr3 (P63cm): ordered moment 1.53 μB (for V, at a low temperature, by neutron scattering)."], "ground_state": {"method": "r²SCAN+U+rVV10", "program": "dft", "energy_above_hull_meV_per_atom": 0, "band_gap_eV": 3.16, "magnetic_order": "antiferromagnetic"}, "run_times": {"this_property": ["HSE06 single point with band energies (30 atoms, 9 k-points, bands at 6 k-points, spin-polarised): 65 s on 32 vCPUs (AMD EPYC)."]}}